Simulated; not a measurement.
{"formula": "Ca4BiSbO", "space_group": "I4mm", "property": "Pockels effect", "method": {"name": "r²SCAN perturbation theory for χ⁽²⁾, the Raman tensors and the Born charges, and r²SCAN+rVV10 finite displacements for the vibrations at Γ, in a clamped cell at 0 K and at low optical frequency", "program": "The DFT code, with our own scripts for combining those by Veithen, Gonze and Ghosez's formula", "known_error": "In our tests on three crystals whose gaps in r²SCAN are under 1.5 eV, CdSe's r was 0.9 times the measured one, GaAs's 1.4 times, and CuCl's had the wrong sign."}, "notes": ["r is in Voigt's notation, with x, y and z along a, b and c. Symmetry gives the entries that aren't listed, and all change sign in the inverted crystal.", "Each largest value is over all polarisations of the light and directions of the field. The field's sense, which isn't given, is the one that makes r positive, and its parts' signs follow that.", "A field E changes the refractive index n by −n³rE/2.", "If spin–orbit coupling, which this response leaves out, makes the real gap narrower than r²SCAN's is without it, the electrons' response is probably larger.", "Where a cation has a lone pair, as Pb, Bi and Sn can, r²SCAN can greatly overstate the polar distortion, as it did in PbTiO₃ and Sn₂P₂S₆.", "The tests that give the known error had no compound of Bi.", "The remaining notes are on the crystal's structure and ground state.", "Without spin–orbit coupling, the gap in r²SCAN+rVV10 of a compound of Pb, Bi or Po can be far wider than the real one, as it is in PbTe and Bi₂Te₃.", "With spin–orbit coupling a gap in r²SCAN+rVV10 is usually too narrow, so it needn't be nearer the real one than the gap without."], "values": {"largest_r_pm_per_V": 2.39, "largest_n3r_pm_per_V": 57.9, "largest_n3r_over_the_permittivity_along_the_field_pm_per_V": 2.49, "of_the_largest_r": {"light_polarised": "at θ = 90° from z, at any φ", "field": "along c", "electrons_part_pm_per_V": 0.15, "ions_part_pm_per_V": 2.23, "clamped_permittivity_along_the_field": 23.3, "vibrations_that_give_most": [{"frequency_cm-1": 95, "part_pm_per_V": 2.23, "kinetic_energy": "45% on Ca, 25% on Bi, 16% on O and 14% on Sb"}]}, "r_pm_per_V": {"r13": 2.39, "r33": 0.9, "r51": 0.41}, "electrons_parts_pm_per_V": {"r13": 0.15, "r33": -0.13, "r51": 0.17}, "ions_parts_pm_per_V": {"r13": 2.23, "r33": 1.03, "r51": 0.25}, "refractive_indices_for_light_polarised": {"across c": 2.894, "along c": 2.781}}, "structure": {"cell": {"a": 4.687, "c": 16.396}, "sites": [["Ca", "2a", 0, 0, 0], ["Ca", "2a", 0, 0, 0.3306], ["Ca", "4b", 0, 0.5, 0.1594], ["Bi", "2a", 0, 0, 0.8015], ["Sb", "2a", 0, 0, 0.5223], ["O", "2a", 0, 0, 0.1531]], "relaxed_in": "r²SCAN+rVV10", "starting_structure": "a calculated one from the Alexandria database"}, "ground_state": {"method": "r²SCAN+rVV10", "program": "dft", "energy_above_hull_meV_per_atom": 0, "magnetic_order": "none"}, "notes_on_the_results": {"notes": ["The electrons' response keeps r²SCAN's own gap, which is about 1.3 eV on its k-mesh, though a mesh can miss the band edges. The cell is clamped, as above its acoustic resonances, so the part that a piezoelectric strain adds is left out.", "The product n³r is largest for about the same light and field as r.", "The ratio of n³r to the clamped permittivity along the field is largest for about the same light and field as r."]}, "run_times": {"this_property": ["r²SCAN DFPT Raman tensors and χ⁽²⁾ with their ground state (7 atoms, 5×5×5 k-mesh, 16×16×16 k-mesh for the density and further k-points of its own for the field's response): 6.2 min on 16 vCPUs (AMD EPYC).", "r²SCAN+rVV10 finite-difference Γ-point phonons with their ground state (7 atoms, 147 k-points): 57 s on 16 vCPUs (AMD EPYC).", "r²SCAN DFPT permittivity and Born charges with their ground state (7 atoms, 147 k-points, 1,176-point k-mesh for the density and further k-points of its own for the field's response): 87 s on 16 vCPUs (AMD EPYC).", "Together these used 2.3 vCPU-hours."]}}